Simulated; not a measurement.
{"formula": "YOF", "space_group": "P2_1/c", "property": "point defect", "of": {"defect": "S on F's site"}, "method": {"name": "HSE06 supercell at one k-point, with the atoms held where r²SCAN left them after a search in PBEsol, and corrected for its size", "program": "VASP 6.6.1, with our DFT code for the band gap and the permittivities, and pydefect 0.10.1 for the correction", "known_error": "Only two deep acceptors' levels were checked, which were 0.06 and 0.13 eV deeper than measured."}, "notes": ["Charges from +3 to −1 were calculated, in a supercell of 72 atoms whose images lie 10.2 Å apart. There, at one mean-value k-point, away from Γ, VASP relaxed 15 defect structures with PBEsol, and then, with r²SCAN, the best at each charge that the defect held. A relaxation stops, often at its first step in the second functional, once it is predicted to gain under 4 meV more in the first or 8 meV in the second, and that gain is counted. One that runs out of steps may have up to 50 meV left. The size correction (after Kumagai and Oba) uses a static permittivity of 7.5 to 11.3 by axis.", "The remaining notes are on the crystal's structure and ground state.", "The gap in r²SCAN is typically 20 to 30% too narrow, by our tests."], "caution": "Some of these results are doubtful; see the notes after them.", "structure": {"cell": {"a": 5.607, "b": 5.502, "c": 5.596, "beta": 99.7}, "sites": [["Y", "4e", 0.1953, 0.0245, 0.2863], ["O", "4e", 0.036, 0.7478, 0.51], ["F", "4e", 0.4468, 0.1868, 0.6422]], "relaxed_in": "r²SCAN", "starting_structure": "a calculated one from the Alexandria database"}, "values": {"host_band_gap_eV": 6.66, "stable_charges": [3, 1, -1], "further_charges_may_be_stable": true, "transition_levels": [{"charges": "+3/+1", "above_valence_band_eV": 1.67, "below_conduction_band_eV": 4.98}, {"charges": "+1/-1", "above_valence_band_eV": 1.92, "below_conduction_band_eV": 4.74}]}, "ground_state": {"method": "r²SCAN", "program": "our DFT code", "energy_above_hull_meV_per_atom": 6, "magnetic_order": "none"}, "notes_on_the_results": {"notes": ["VASP then ran HSE06 on five of the defect's structures and on the perfect cell, with the atoms held. Those are the states that were stable in r²SCAN or might become so, and the hybrid hasn't tested any other charge. The valence-band top is the perfect cell's highest level, moved by r²SCAN's step from its k-point to the true top, and the gap of 6.7 eV is HSE06's by our DFT code.", "As the Fermi level rises through the gap, the defect's charge goes from +3 to +1, then −1. (+3/+1) lies 1.67 eV above the valence-band top and 4.98 eV below the conduction-band bottom. It takes more than one electron at once (negative U), and there the charge +2 lies 0.66 eV higher. (+1/−1) lies 1.92 eV above the valence-band top and 4.74 eV below the conduction-band bottom. It takes more than one electron at once (negative U), and there the charge 0 lies 0.12 eV higher.", "Counting from the valence-band top, the study from r²SCAN's energies, in the same gap, has (+3/+1) at 1.58 eV; (+1/0) at 1.73 eV; (0/−1) at 1.86 eV.", "At a charge of −1, it has 4 Y at 2.60 to 2.87 Å, 3 F at 2.91 to 3.13 Å and 2 O at 2.93 to 3.15 Å, where F had 3 Y at 2.30 to 2.41 Å, 1 O at 2.72 Å and 3 F at 2.73 to 3.02 Å (of which 1 F is now 3.19 Å away), and lies 1.0 Å off the site. At a charge of +1, it has 1 O at 1.75 Å, where F had 3 Y at 2.30 to 2.41 Å, 1 O at 2.72 Å and 1 F at 2.73 Å (of which 3 Y are now 2.60 to 2.81 Å away and 1 F is now 3.06 Å away), and lies 0.9 Å off the site, and one O atom has moved 0.8 Å towards the defect's site. At a charge of +3, it has 2 O at 1.62 to 1.66 Å and 1 F at 2.85 Å, where F had 3 Y at 2.30 to 2.41 Å, 1 O at 2.72 Å and 1 F at 2.73 Å (of which 3 Y are now 2.65 to 3.07 Å away), and lies 1.3 Å off the site, and 2 O atoms have moved 0.6 to 0.8 Å towards the defect's site.", "At a charge of +3, HSE06 leaves a force of 0.8 eV/Å, net of any in the perfect cell, on an atom, so that state might gain up to some tenths of an eV by relaxing.", "No charge more positive than +3 was calculated, though it may reach one, so a level may be missing. Only the nearest neighbours are listed, so longer bonds may be left out.", "HSE06 often makes so wide a gap too narrow, by a few tenths of an eV or, in the widest, by over 2 eV, so levels may lie further from one edge or both than is given, and one just inside the true gap may be missed.", "The remaining notes are on the crystal's structure and ground state.", "The crystal lies 6 meV per atom above another structure of this formula, a measured one (COD 2106385) in space group R-3m."]}, "run_times": {"this_property": ["Our DFT code, r²SCAN single point (12 atoms, 60 k-points): 8 s on 4 vCPUs (AMD EPYC).", "Our DFT code, HSE06 single point with band energies (12 atoms, 36 k-points, bands at 5 k-points): 42 s on 16 vCPUs (AMD EPYC).", "Our DFT code, r²SCAN single point with band energies (12 atoms, 126 k-points, bands at 4 k-points): 10 s on 4 vCPUs (AMD EPYC).", "Our DFT code, r²SCAN DFPT Γ-point phonons, permittivity and Born charges with their ground state (12 atoms, 60 k-points, further k-points of its own for the field's response): 19 s on 16 vCPUs (AMD EPYC).", "pydefect, finite-size charge corrections, 20 runs: 2 to 3 s each on 4 vCPUs, summing to 49 s.", "Its runs, timed or not, include those on the perfect crystal, and the semilocal search for the defect's structures."]}}